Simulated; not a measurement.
{"formula": "U2PN2", "space_group": "P-3m1", "property": "electric field gradients and quadrupole couplings", "method": {"name": "r²SCAN", "program": "dft", "known_error": "In our tests on 74 crystals, none a known magnet or with a U, 83 quadrupole couplings lay typically 10% from the measured ones, but small ones can be far off, and in four salts with nearly degenerate d orbitals Fe's Mössbauer splittings were mostly 1.6 to 3 times too large."}, "notes": ["The gradients are for atoms at rest. Vzz is the tensor's principal value of largest size. A coupling is the size of eQVzz/h, for the isotope's tabulated quadrupole moment Q (Stone, IAEA, INDC(NDS)-0833, 2021).", "Spin–orbit coupling is left out, which can move the gradients at and beside U. In our tests it moved some heavy elements' by next to nothing, and Bi's in Bi₂Se₃ by over half.", "The gradients are those of the magnetic state, whose order, uneven filling of the orbitals or slight distortion can give a site a gradient or an asymmetry that the structure's symmetry forbids. Where it makes a site's atoms differ, the largest is given. An NQR line leaves out the hyperfine field of that order, which would split it.", "The remaining notes are on the crystal's structure and ground state.", "A partly filled 5f shell has several states in r²SCAN, and a calculation can end in one that is up to 0.1 eV per atom above the lowest, with another gap and another ranking of the magnetic orders. In our tests, r²SCAN's volumes for metals with moments on uranium ran from 4% too small to 7% too large. In our tests against measurement, r²SCAN bound U₂N₃ too strongly, by 0.12 to 0.15 eV per atom, though it had UN's formation energy right.", "DFT can miss strong correlation in the 5f bands of uranium, so the real states at the Fermi level may be quite different.", "r²SCAN can give a metal moments that are too large, or that the real one lacks, and can choose the wrong order."], "caution": "Some of these results are doubtful; see the notes after them.", "structure": {"cell": {"a": 3.818, "c": 6.542}, "sites": [["U", "2d", "1/3", "2/3", 0.279], ["P", "1a", 0, 0, 0], ["N", "2d", "1/3", "2/3", 0.631]], "relaxed_in": "r²SCAN", "starting_structure": "a calculated one from the Materials Project"}, "values": {"sites": {"U": {"Vzz_1e21_V_per_m2": null}, "P": {"Vzz_1e21_V_per_m2": 1.01, "asymmetry": 0.0}, "N": {"Vzz_1e21_V_per_m2": -0.32, "asymmetry": 0.0, "Vzz_axis": "along c (towards a neighbouring U)", "isotope": "14N", "quadrupole_coupling_size_MHz": 0.159, "highest_NQR_line_MHz": 0.119}}}, "ground_state": {"method": "r²SCAN", "program": "dft", "energy_above_hull_meV_per_atom": 0, "magnetic_order": "ferromagnetic"}, "notes_on_the_results": {"notes": ["In 10²¹ V/m², Vzz comes out as +9.67 (asymmetry 0.00) at U. That isn't given as a value, since the f shell may be partly filled, and this calculation can't be relied on for which of its orbitals are filled.", "By Löwdin's projections, N's p orbital along the axis of Vzz holds 1.31 electrons, and the two across it 1.30 each on average. These counts move charge from anions to cations, so they compare only between sites with like neighbours, and to about 0.03 electron. In our tests an imbalance of under 0.2 electron followed the gradient poorly.", "At P, a coarser mesh of k-points may change the gradient by up to a quarter, or by 0.04 × 10²¹ V/m² where it is small.", "The remaining notes are on the crystal's structure and ground state.", "The ground state's moments on uranium are the spins alone, without the orbital moments that spin–orbit coupling brings. The real moments on uranium, and their order, may be quite different, and in many such metals they vanish."]}, "run_times": {"this_property": ["r²SCAN single point with electric field gradients, 2 runs (5 atoms, spin-polarised): 39 s (2,890 k-points) and 73 s (5,733 k-points) on 16 vCPUs (AMD EPYC).", "r²SCAN single point (5 atoms, 1,352 k-points, spin-polarised): 50 s on 4 vCPUs (AMD EPYC).", "Together these used 33 vCPU-minutes."]}}